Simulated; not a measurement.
{"formula": "Zn2SnSiN4", "space_group": "Pmn2_1", "property": "Mössbauer parameters", "of": {"nucleus": "119Sn"}, "method": {"name": "r²SCAN", "program": "dft", "known_error": "In our tests its isomer shifts missed 27 measured ones by 0.12 mm/s on average, and its splittings were typically a quarter off, and too large for tin(II)."}, "notes": ["The parameters are for atoms at rest. Velocities are for the γ ray of 23.87 keV. The splitting has the sign of eQVzz, for the excited level's tabulated quadrupole moment Q of −132 mb (Stone, IAEA, INDC(NDS)-0833, 2021).", "The isomer shift is against CaSnO₃ or SnO₂, from the density at the nucleus by a straight line that is fitted to the measured shifts of 27 sites. How well it ranks similar crystals hasn't been tested.", "Spin–orbit coupling is left out, which can move the gradients at and beside Sn. In our tests it moved some heavy elements' by next to nothing, and Bi's in Bi₂Se₃ by over half.", "The remaining notes are on the crystal's structure and ground state.", "The gap in r²SCAN is typically 20 to 30% too narrow, by our tests."], "values": {"sites": {"Sn": {"isomer_shift_mm_per_s": 0.94, "quadrupole_splitting_mm_per_s": -0.45, "Vzz_1e21_V_per_m2": 5.39, "asymmetry": 0.22, "Vzz_axis": "at 58° to its shortest bond (to N)"}}}, "structure": {"cell": {"a": 6.348, "b": 5.623, "c": 5.256}, "sites": [["Zn", "4b", 0.2486, 0.1654, 0], ["Sn", "2a", 0, 0.347, 0.5001], ["Si", "2a", 0, 0.6733, 0.0013], ["N", "2a", 0, 0.3771, 0.8934], ["N", "2a", 0, 0.6765, 0.3331], ["N", "4b", 0.2246, 0.8224, 0.8881]], "relaxed_in": "r²SCAN", "starting_structure": "a calculated one from the Alexandria database"}, "ground_state": {"method": "r²SCAN", "program": "dft", "energy_above_hull_meV_per_atom": 21, "magnetic_order": "none"}, "notes_on_the_results": {"notes": ["By Löwdin's projections, Sn's valence shell holds 0.99 s and 1.76 p electrons, of which the p orbital along the axis of Vzz holds 0.57 electrons, and the two across it 0.59 each on average. These counts move charge from anions to cations, so they compare only between sites with like neighbours, and to about 0.03 electron. In our tests an imbalance of under 0.2 electron followed the gradient poorly. In a few test crystals an s electron was worth about +3.6 mm/s of shift, and a p electron −0.4."]}, "run_times": {"this_property": ["r²SCAN single point with electric field gradients (16 atoms, 200 k-points): 29 s on 4 vCPUs (Intel Xeon).", "r²SCAN single point (16 atoms, 200 k-points): 19 s on 4 vCPUs (AMD EPYC).", "Together these used 3.2 vCPU-minutes."]}}